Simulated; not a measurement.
{"property": "core-level binding energies and their shifts (XPS)", "surface": "Ge(100)-(2×1), with one OH and one H on each dimer, and every OH on the same side of the row", "species": "What this step leaves on the surface.", "step": "First ligand exchange, on Ge(100)-(2×1), with one OH and one H on each dimer, and every OH on the same side of the row: GaMe₃ binds at O–H and loses Me as CH₄", "equation": "O–H* + GaMe₃ → O–GaMe₂* + CH₄", "notation": "A star marks what is bound to the surface. Me is methyl.", "molecules": ["GaMe₃, trimethylgallium (TMGa)", "CH₄, methane"], "structure_from": "r²SCAN+rVV10 in our DFT code relaxed it, after a search with a learned potential. In that functional the step's energy is -1.64 eV, where a negative one is downhill. That doesn't show that the step occurs, and the product may have lower forms.", "series": ["Core levels after a step on several surfaces: GaMe₃ binds at X–H and loses Me as CH₄, changing the surface", "Core levels after a step on Ge(100)-(2×1), with one OH and one H on each dimer, and every OH on the same side of the row: MMe₃ binds at O–H and loses Me as CH₄, changing the central atom M"], "slab": "The slab was cut from the bulk crystal, with 7 atomic layers and an H-capped back. The lowest 2 layers and their H are held. The best arrangements from annealing with the learned potential PET-MAD-S were at most 0.01 eV lower in DFT. Here its cell has 56 Ge, 4 O, 29 H, Ga and 2 C in all, on 1.28 nm², which makes 0.78 of the added species per nm².", "definition": "A binding energy is the energy that takes one electron out of that atom's core shell, with the other electrons relaxed and the nuclei held, as in the main line of an X-ray photoelectron spectrum (XPS). It counts from the clean face's vacuum level, with the substrate's own lines held where they are on the clean face, as spectra are aligned in practice. A measured spectrum counts from the sample's Fermi level, and so lies several eV lower, so it's the distances between the lines here, the substrate's included, that compare with one. A shift is this line less the other, so that a positive one is a higher binding energy. Its initial-state part is the change in the depth of the shell's Kohn–Sham level without a hole, and its final-state part is the rest, which is negative where the hole is better screened. Satellites, multiplets and vibrations are left out.", "method": "Plane-wave PAW DFT in VASP 6.6.1, in r²SCAN, HSE06 and PBEsol, all on that one structure, with a cutoff of 450 eV, real-space projectors, Gaussian smearing of 0.05 eV, a shifted 2×2 mesh, and the Coulomb kernel cut off across the vacuum. The PAW files are Ge_d, O, H, Ga_d and C. Each energy is the difference of two self-consistent total energies, with and without the hole (ΔSCF). The hole is spherical and has no spin, and the rest of the core is frozen. The runs have no spin. The electron leaves the slab. Our own classical correction turns the thin slab, with a hole in every cell, into a thick solid with one hole. It treats the hole as a charge in a layered dielectric (after Komsa and Pasquarello, Phys. Rev. Lett. 110, 095505, 2013), whose permittivity is the slab's own answer to a field in r²SCAN. With a hole the bands' fillings are held, with few or no empty bands, so VASP's warnings of too few bands and of their order are expected. The energy is minimised until a step gains under 3 meV, or for at most 16 steps (twice, if those still gain over 30), in PBEsol from the ground state's orbitals, and then in each other functional from the last one's. That aims at the state which grows out of the ground state, though where the hole pulls an empty level down, electrons can drift into it. Ge's 3d shell is in the valence, so a hole in its 3p shell stands in for one in 3d. HSE06 took one point of that mesh, plus r²SCAN's change from there to the whole mesh. Charges are Bader's, from critic2, and count the hole's own. They're only a rough guide to a shift, since a hole makes its atom's basin swell, and the border between two atoms of one element moves easily. So a species' gain of Bader electrons overstates what the hole draws from the slab, most of all where its atom is bonded to the surface. A bond here is a distance within about 0.4 Å of the sum of two covalent radii.", "scale": "The calculation gives only differences, so each functional is made to match one measured line of each element, which no shift depends on: Ga 2p3/2 at 1116.4 eV from the Fermi level in gallium (as given by the X-Ray Data Booklet), with HSE06 made to match r²SCAN on GaMe3 gas instead; C 1s at 290.84 eV in CH4 gas (as given by Wang and Chong, 2025); O 1s at 539.9 eV in H2O gas (as given by Ozaki et al., 2016); Ge 3d5/2 at 36.85 eV in GeH4 gas (our estimate from the unresolved doublet's 36.9 eV in Perry and Jolly, 1973, on a later calibration). ", "known_errors": "Our lab check was on bare and ended faces of Si, Ge, diamond and SiC, small organic molecules on Si and Ge, and bare III–V faces. r²SCAN missed 31 measured shifts between two lines of one element in one sample by 0.12 eV on average, or 25% of their mean size (HSE06 by 0.12 eV and PBEsol by 0.14 eV), and by 0.6 at most, and had the right sign in 24 of the 25 of 0.2 eV or more. It missed 6 distances between lines of unlike elements by 0.17 eV on average, or 0.06% (HSE06 by 0.16 eV and PBEsol by 0.24 eV), and by 0.3 at most. In a change of those from one species or surface to another it missed by 0.23 eV, or 25% of the changes' mean size. That met our own marks. It had no case like this one, with such a species on this sort of substrate, so these values' errors may be larger. The scale of Ga is set in a metallic crystal, and carries over to other materials less well. On such scales r²SCAN's binding energies of gases were off from measurements by -0.1 to +0.1 eV for Sn, -1.2 to -0.3 eV for Ti, -1.1 to -0.3 eV for Cr, +0.3 to +0.4 eV for Fe and +0.2 to +0.9 eV for Co (at most 0.3%), and no other element was tested. A distance between such a line and another element's has that error too, and shifts between like compounds should be surer. On the molecules by which we chose the PAW files, r²SCAN's shifts differed on average from those of all-electron PySCF, whose whole core relaxes, by 0.04 eV for Ga (2%; 4 molecules; 0.29 eV in the final-state part alone), 0.05 eV for C (1%; 10 molecules; 0.03 eV in the final-state part alone), 0.03 eV for O (2%; 8 molecules; 0.05 eV in the final-state part alone) and 0.04 eV for Ge (1%; 5 molecules; 0.10 eV in the final-state part alone). In tests on a few insulators and semiconductors, a line moved by 0.03 eV on average and 0.16 at most with the holes twice as far apart, at the same coverage (21 holes, in PBEsol); by 0.03 eV on average and 0.10 at most with a thicker slab (9 holes, in PBEsol); by 0.01 eV on average and 0.08 at most with a finer k-mesh (15 holes, in PBEsol); by 0.03 eV on average and 0.13 at most with a cutoff of 600 eV and exact projectors (9 holes, in r²SCAN). No shift of a surface species from a free molecule was checked against measurements, and such a one also has the error of the face's vacuum level. The lines are for this coverage, and include the field of the species in the other cells. In three PBEsol tests outside metals, a quarter of the coverage moved a line by 0.14 to 0.37 eV, or 14 to 27% of the species' change to the vacuum level. A line also depends on its structure: bonds 0.02 Å shorter moved one molecule's Hf 4f by 0.22 eV.", "substrate": {"about": "Its own lines are of a hole on one atom near the clean slab's middle, which is only 6 Å under its outermost atoms, moved by their initial-state shifts to the mean of that element's atoms there.", "binding_energy_eV": {"Ge 3d5/2": {"r²SCAN": 33.84, "HSE06": 33.95, "PBEsol": 33.87}}, "standard_deviation_of_those_atoms'_levels_in_r²SCAN_eV": {"Ge": 0.11}, "electronic_permittivity_in_the_slab's_middle_in_r²SCAN": 15.4, "change_of_the_vacuum_level_from_the_clean_face's_in_r²SCAN_eV": -0.03}, "lines": [{"line": "Ga 2p3/2", "atom": "Ga1", "which_is": "Ga in C2H6Ga, bonded to 2 C, and to 2 O of the surface", "atoms_like_it_with_itself": 1, "bond_lengths_ang": {"C": [1.95, 1.96], "surface O": [1.86, 2.18]}, "height_over_the_clean_face's_outermost_heavy_atom_ang": 1.1, "binding_energy_eV": {"r²SCAN": 1121.56, "HSE06": 1121.58, "PBEsol": 1121.42}, "shifts": [{"from": "free GaMe3's Ga bonded to 3 C", "eV": {"r²SCAN": -1.6, "HSE06": -1.58, "PBEsol": -1.65}, "initial-state_part_in_r²SCAN_eV": -0.23, "final-state_part_in_r²SCAN_eV": -1.37}], "in_r²SCAN": {"bader_charge_without_and_with_the_hole_e": [1.48, 1.8], "species'_gain_of_bader_electrons_with_the_hole": 0.26, "correction_for_the_hole's_images_already_included_eV": 2.86}}, {"line": "C 1s", "atom": "C2", "which_is": "C in C2H6Ga, bonded to 3 H and Ga", "atoms_like_it_with_itself": 2, "bond_lengths_ang": {"H": [1.09, 1.09, 1.09], "Ga": [1.95]}, "height_over_the_clean_face's_outermost_heavy_atom_ang": 2.0, "binding_energy_eV": {"r²SCAN": 288.32, "HSE06": 288.35, "PBEsol": 288.41}, "shifts": [{"from": "free GaMe3's C bonded to 3 H and Ga", "eV": {"r²SCAN": -1.25, "HSE06": -1.25, "PBEsol": -1.27}, "initial-state_part_in_r²SCAN_eV": 0.01, "final-state_part_in_r²SCAN_eV": -1.26}], "in_r²SCAN": {"bader_charge_without_and_with_the_hole_e": [-0.34, -1.19], "species'_gain_of_bader_electrons_with_the_hole": 0.13, "range_of_the_like_atoms'_initial-state_shifts_from_this_one_eV": [0.0, 0.06], "correction_for_the_hole's_images_already_included_eV": 3.05}}, {"line": "O 1s", "atom": "O3", "which_is": "surface O bonded to H and Ge, and to Ga of the species", "atoms_like_it_with_itself": 1, "bond_lengths_ang": {"H": [0.96], "Ge": [1.86], "species Ga": [2.18]}, "height_over_the_clean_face's_outermost_heavy_atom_ang": -0.1, "binding_energy_eV": {"r²SCAN": 536.91, "HSE06": 536.89, "PBEsol": 536.86}, "in_r²SCAN": {"bader_charge_without_and_with_the_hole_e": [-1.27, -0.8], "correction_for_the_hole's_images_already_included_eV": 2.55}}, {"line": "O 1s", "atom": "O4", "which_is": "surface O bonded to Ge, and to Ga of the species", "atoms_like_it_with_itself": 1, "bond_lengths_ang": {"Ge": [1.74], "species Ga": [1.86]}, "height_over_the_clean_face's_outermost_heavy_atom_ang": 0.0, "binding_energy_eV": {"r²SCAN": 534.25, "HSE06": 534.19, "PBEsol": 534.37}, "in_r²SCAN": {"bader_charge_without_and_with_the_hole_e": [-1.25, -0.76], "correction_for_the_hole's_images_already_included_eV": 2.56}}], "agreement_of_the_functionals": {"shifts_whose_sign_they_agree_on": 2, "shifts_whose_sign_they_disagree_on": 0, "their_mean_span": "0.04 eV, or 3% of the shifts' mean size"}, "clean_face's_top_atoms'_binding_energies_in_r²SCAN_eV": ["O bonded to H and Ge, 0.0 Å deep: 536.06"], "structure": {"about": "In Å, with z along the outward normal. The atoms with lines are numbered, and the rest of the species and the slab's nearest atoms follow.", "cell_ang": [[11.313, 0.0, 0.0], [0.0, 11.313, 0.0], [0.0, 0.0, 24.0]], "atoms": ["Ga1 0.00 0.00 0.00", "C2 -1.41 1.08 0.81", "O3 -1.32 -1.21 -1.24", "O4 0.95 1.09 -1.17", "H -0.98 1.82 1.49", "H -2.12 0.48 1.37", "H -1.94 1.62 0.03", "C 1.12 -1.45 0.70", "H 0.53 -2.19 1.23", "H 1.65 -1.95 -0.11", "H 1.87 -1.05 1.39", "H -1.91 -1.73 -0.67", "Ge 1.64 0.75 -2.73", "Ge -1.04 -2.00 -2.90", "H 1.02 -4.16 -1.33", "H 3.89 -1.41 -1.33", "H -4.61 1.48 -1.33", "H -1.79 4.29 -1.32", "Ge -0.11 -0.15 -4.17", "Ge 3.48 -0.99 -2.75", "Ge 0.68 -3.82 -2.79"]}, "run_times": ["the ground state of a slab in VASP, in PBEsol and then r²SCAN, with its answer to a field (92 atoms): 1,145 s on 16 vCPUs (AMD EPYC).", "the ground state of a slab in VASP, in PBEsol and then r²SCAN and then HSE06 (92 atoms): 2,273 s on 16 vCPUs (AMD EPYC).", "a core hole of a slab in VASP, in PBEsol and then r²SCAN, 4 runs (92 atoms): 546 to 579 s each on 16 vCPUs (AMD EPYC, Intel Xeon).", "a core hole of a slab in VASP, in PBEsol and then r²SCAN and then HSE06, 4 runs (92 atoms): 1,365 to 1,684 s each on 16 vCPUs (AMD EPYC, Intel Xeon)."]}